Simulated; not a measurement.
{"formula": "C13H14Co", "space_group": "Pc", "property": "Bader charges", "method": {"name": "r²SCAN+rVV10, with Bader's analysis of the density", "program": "our DFT code", "known_error": "In our tests on over 100 crystals, our DFT code's and VASP's mean charges of an element differed by 0.01 e in the median, and by about 0.3 e at most, in perchlorates, where our DFT code's match a calculation with all the electrons."}, "notes": ["Sites are numbered by element in the order of the structure's list, and are given only where an element's atoms differ by 0.05 e or more.", "A Bader charge is not an oxidation state: in a salt it's usually smaller, and in an alloy it also counts how the atoms share the space.", "Our own script averages the atoms' charges, and gives any maximum of the density on a bond between two like atoms of a non-metal or metalloid to those atoms.", "The remaining notes are on the crystal's structure and ground state.", "Without a U, the gap in r²SCAN+rVV10 of a compound with moments on an open d shell can be several times too narrow.", "r²SCAN+rVV10 can choose the wrong magnetic order, or give one to a crystal that really has none."], "values": {"mean_charges_e": {"Co": 0.76, "C": -0.11, "H": 0.04}, "charges_of_unlike_sites_e": {"C1": -0.14, "C2": -0.16, "C3": -0.12, "C4": -0.15, "C5": -0.14, "C6": -0.14, "C7": 0.04, "C8": 0.02, "C9": 0.03, "C10": -0.16, "C11": -0.16, "C12": -0.15, "C13": -0.15, "H1": 0.08, "H2": 0.06, "H3": 0.0, "H4": 0.03, "H5": 0.06, "H6": 0.01, "H7": 0.02, "H8": 0.03, "H9": 0.06, "H10": 0.01, "H11": 0.07, "H12": 0.06, "H13": 0.06, "H14": 0.06}, "mean_basin_volumes_Å3": {"Co": 10.8, "C": 9.8, "H": 6.4}}, "structure": {"cell": {"a": 6.131, "b": 7.153, "c": 11.11, "beta": 111.01}, "sites": [["Co", "2a", 0.0002, 0.1213, 0.0001], ["C", "2a", 0.0398, 0.3614, 0.8986], ["C", "2a", 0.0448, 0.1566, 0.456], ["C", "2a", 0.0901, 0.3951, 0.0331], ["C", "2a", 0.0921, 0.0563, 0.6612], ["C", "2a", 0.2665, 0.0709, 0.5072], ["C", "2a", 0.29, 0.0055, 0.1307], ["C", "2a", 0.3198, 0.4524, 0.1311], ["C", "2a", 0.4157, 0.3186, 0.2463], ["C", "2a", 0.4869, 0.125, 0.2132], ["C", "2a", 0.7077, 0.2962, 0.944], ["C", "2a", 0.8099, 0.2905, 0.8456], ["C", "2a", 0.8773, 0.3665, 0.0577], ["C", "2a", 0.938, 0.1499, 0.5522], ["H", "2a", 0.0603, 0.0254, 0.7487], ["H", "2a", 0.1629, 0.3728, 0.8496], ["H", "2a", 0.286, 0.3023, 0.2924], ["H", "2a", 0.2998, 0.4087, 0.6677], ["H", "2a", 0.3891, 0.0499, 0.4587], ["H", "2a", 0.4477, 0.4681, 0.0838], ["H", "2a", 0.5685, 0.3838, 0.3183], ["H", "2a", 0.5792, 0.0518, 0.3039], ["H", "2a", 0.5316, 0.2541, 0.9315], ["H", "2a", 0.6141, 0.1408, 0.1653], ["H", "2a", 0.7215, 0.2449, 0.7473], ["H", "2a", 0.7701, 0.2093, 0.5418], ["H", "2a", 0.8584, 0.3856, 0.1501], ["H", "2a", 0.9694, 0.2229, 0.3628]], "relaxed_in": "r²SCAN+rVV10", "starting_structure": "a measured one from the Crystallography Open Database"}, "ground_state": {"method": "r²SCAN+rVV10", "program": "our DFT code", "energy_above_hull_meV_per_atom": 168, "magnetic_order": "antiferromagnetic"}, "notes_on_the_results": {"notes": ["The remaining notes are on the crystal's structure and ground state.", "Its volume ends 6% smaller than in the measured structure from which it began. The calculation leaves out thermal and zero-point expansion."]}, "run_times": {"this_property": ["Our DFT code, r²SCAN+rVV10 single point with Bader charges (112 atoms, 45 k-points, spin-polarised): 2.8 min on 16 vCPUs (AMD EPYC)."]}}